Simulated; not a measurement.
{"formula": "AgPtF4", "space_group": "I4/mcm", "property": "orbital make-up of the electronic states", "method": {"name": "r²SCAN, with Löwdin's projections of the states", "program": "our DFT code", "known_error": "In our tests on 61 crystals, our DFT code and VASP agreed within 0.05 eV on a centre and 1 point on a share nine times in ten, but another choice of orbitals often changes a share by 10 to 60% of itself, and typically moves a centre by 0.1 eV, or by 0.3 for an early metal's d and 0.7 for a metal's p."}, "notes": ["Our DFT code projects the states on free atoms' orbitals, made orthogonal by Löwdin's method, and our own script averages over energy, so counts and shares are approximate.", "A shell's centre is the mean energy of the middle 80% of its filled states, over all its element's atoms, and its marks are the means around their 10% and 90% points. Its count includes its share of the bonds, so a formally empty shell has one too.", "What a shell has below the lowest energy that is counted, as in the 2s bands of N, O and F, is left out, so its count can be short.", "Energies are from the valence-band top, and states are counted down to −12 eV. A shell may have gaps between its marks, so its centre is a mean and needn't be a level. Weight in a distant band can pull a mark far out, and the centre too.", "The shares of the highest filled and the lowest empty state are means over any states that are degenerate with them. Those within 0.3 eV can differ, since a flatter band nearby can outweigh that state.", "The rest of the states lies in shells that aren't named, such as most elements' outer s, or in no orbital, as between the atoms. Most metals' empty p shells aren't projected on, so their neighbours' counts and shares take in part of that weight.", "These states are calculated without spin–orbit coupling, which would split Pt 5d, and could mix or swap the make-up of the band edges.", "The remaining notes are on the crystal's structure and ground state.", "The ground state's two gaps alone don't show whether spin–orbit coupling has inverted the bands.", "The magnetic orders were compared without spin–orbit coupling, which is strong on Pt, and can change which is lowest.", "r²SCAN can choose the wrong magnetic order, or give one to a crystal that really has none."], "caution": "The crystal's structure or ground state is in some doubt; see the notes after the results.", "values": {"filled_shells": {"Ag 4d": {"electrons_per_atom": 9.9, "centre_eV": -0.89, "lower_mark_eV": -2.3, "upper_mark_eV": -0.3}, "Pt 5d": {"electrons_per_atom": 7.8, "centre_eV": -2.78, "lower_mark_eV": -6.7, "upper_mark_eV": -0.7}, "F 2p": {"electrons_per_atom": 5.6, "centre_eV": -4.71, "lower_mark_eV": -6.7, "upper_mark_eV": -2.1}}, "shares_within_0.3_eV_of_the_valence_band_top_percent": {"Ag 4d": 63, "F 2p": 23, "Pt 5d": 13, "the rest": 1}, "shares_within_0.3_eV_of_the_conduction_band_bottom_percent": {"Pt 5d": 64, "F 2p": 22, "Ag 4d": 4, "the rest": 10}, "shares_of_the_highest_filled_state_percent": {"Ag 4d": 59, "F 2p": 26, "Pt 5d": 15}, "shares_of_the_lowest_empty_state_percent": {"Pt 5d": 68, "F 2p": 18, "Ag 4d": 2, "the rest": 13}}, "structure": {"cell": {"a": 5.513, "c": 11.116}, "sites": [["Ag", "4a", 0, 0, 0.25], ["Pt", "4d", 0, 0.5, 0], ["F", "16l", 0.1873, 0.6873, 0.1174]], "relaxed_in": "r²SCAN", "starting_structure": "a calculated one from the Open Quantum Materials Database"}, "ground_state": {"method": "r²SCAN", "program": "our DFT code", "energy_above_hull_meV_per_atom": 89, "magnetic_order": "antiferromagnetic"}, "notes_on_the_results": {"notes": ["The remaining notes are on the crystal's structure and ground state.", "Without a U, the gap in r²SCAN of a compound with moments on an open d shell can be several times too narrow."]}, "run_times": {"this_property": ["Our DFT code, r²SCAN single point with density of states (24 atoms, 108 k-points, 500-point k-mesh for the density of states, spin-polarised): 55 s on 16 vCPUs (AMD EPYC)."]}}